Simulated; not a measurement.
{"series": "The residual resistivity of amorphous Ti–Si–N with about 25 at.% N", "what_changes": "the share of Si, in place of Ti", "about": "These values are gathered from the members' own records, and the series may have further members that aren't given here. A pair of members is compared in the methods that have both. The methods disagree on it if two put it in opposite orders, each by more than any stated margin, and it's otherwise too close to tell if one is within that margin. Signs are counted likewise. A percentage is null where the mean size is within the margin. Agreement between methods doesn't show that they're right.", "quantities": [{"quantity": "the residual resistivity, in µΩ·cm", "methods_and_checks": ["The Kubo–Greenwood formula on plane-wave DFT in VASP, with our own extrapolation from an added scattering rate η to none, in three glasses of about 140 atoms that a learned potential quenched, with their atoms at rest after relaxations by a learned potential and then PBEsol. The cells' scatter leaves a value unsure by several per cent or more, in all the methods alike, so close members' order is unsure. We haven't tested the size of the glass's cell, or the speed of its quench. This method missed its lab check on glasses. r²SCAN (or PBEsol, for one with moments) was off by a factor of 1.5 on average, where our limit for passing is 1.35, against the measured resistivities of 14 amorphous alloys of transition metals with Si, Al or N. It was too low for 12 of them, and sevenfold too low for the richest in Si. It also put two of Ti with Si in the wrong order, among three pairs that differ only in composition. All were of two elements, only one had N, and none had Cu, Ru, Rh, Ir, B, C, O or two transition metals."], "members": [{"member": "15.0 at.% Si", "note": "Its Si atoms have on average 0.0 N within 2.2 Å. So fast a quench keeps much of the melt's chemical order, and a real film may have more such bonds, and another resistivity.", "r²SCAN": 224.0, "PBEsol": 213.0, "LDA": 211.0}, {"member": "30.0 at.% Si", "note": "Its Si atoms have on average 0.1 N within 2.2 Å. So fast a quench keeps much of the melt's chemical order, and a real film may have more such bonds, and another resistivity.", "r²SCAN": 222.0, "PBEsol": 211.0, "LDA": 210.0}, {"member": "45.0 at.% Si", "note": "In our lab check, glasses with 65% of Si or more came out too low, by up to sevenfold. Its Si atoms have on average 0.5 N within 2.2 Å. So fast a quench keeps much of the melt's chemical order, and a real film may have more such bonds, and another resistivity.", "r²SCAN": 225.0, "PBEsol": 209.0, "LDA": 209.0}], "agreement": {"margin": 10.0, "all methods": {"on_each_member's_sign": {"agree": 3, "disagree": 0}, "on_each_pair's_order": {"agree": 0, "disagree": 0, "too_close_to_tell": 3}}, "PBEsol against r²SCAN": {"on_each_member's_sign": {"agree": 3, "disagree": 0}, "on_each_pair's_order": {"agree": 0, "disagree": 0, "too_close_to_tell": 3}, "mean_difference": -12.7, "mean_absolute_difference_as_percent_of_the_mean_size": 5.7, "mean_absolute_difference_in_changes_between_members_as_percent_of_their_mean_size": null}, "LDA against r²SCAN": {"on_each_member's_sign": {"agree": 3, "disagree": 0}, "on_each_pair's_order": {"agree": 0, "disagree": 0, "too_close_to_tell": 3}, "mean_difference": -13.7, "mean_absolute_difference_as_percent_of_the_mean_size": 6.1, "mean_absolute_difference_in_changes_between_members_as_percent_of_their_mean_size": null}}}]}